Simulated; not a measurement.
{"formula": "LiTiS2", "space_group": "R-3m", "property": "orbital make-up of the electronic states", "method": {"name": "r²SCAN, with Löwdin's projections of the states", "program": "our DFT code", "known_error": "In our tests on 61 crystals, our DFT code and VASP agreed within 0.05 eV on a centre and 1 point on a share nine times in ten, but another choice of orbitals often changes a share by 10 to 60% of itself, and typically moves a centre by 0.1 eV, or by 0.3 for an early metal's d and 0.7 for a metal's p."}, "notes": ["Our DFT code projects the states on free atoms' orbitals, made orthogonal by Löwdin's method, and our own script averages over energy, so counts and shares are approximate.", "A shell's centre is the mean energy of the middle 80% of its filled states, over all its element's atoms, and its marks are the means around their 10% and 90% points. Its count includes its share of the bonds, so a formally empty shell has one too.", "Energies are from the Fermi level, and states are counted down to −17 eV. A shell may have gaps between its marks, so its centre is a mean and needn't be a level. Weight in a distant band can pull a mark far out, and the centre too.", "Densities of states are of both spins, and are converged to about 5%, except beside narrow peaks and in dips. Those at the Fermi level are averaged over about 0.1 eV, so beside a steep edge they take in its tail.", "The rest of the states lies in shells that aren't named, such as most elements' outer s, or in no orbital, as between the atoms. Most metals' empty p shells aren't projected on, so their neighbours' counts and shares take in part of that weight.", "The remaining notes are on the crystal's structure and ground state.", "A real form can lie above another if it is made at high pressure or temperature. DFT can also misrank two forms, as r²SCAN puts rutile above anatase, and hcp Co above bcc.", "Without a U, r²SCAN can turn an insulating sulfide or selenide with moments into a metal, as r²SCAN did GaV₄S₈ in our tests, though most such metals had no gap in HSE06 either.", "r²SCAN can give a metal moments that are too large, or that the real one lacks, and can choose the wrong order."], "structure": {"cell": {"a": 3.516, "c": 18.205}, "sites": [["Li", "3a", 0, 0, 0], ["Ti", "3b", 0, 0, 0.5], ["S", "6c", 0, 0, 0.2452]], "relaxed_in": "r²SCAN", "starting_structure": "a calculated one from the Materials Project"}, "values": {"filled_shells": {"Ti 3d": {"electrons_per_atom": 2.7, "centre_eV": -3.17, "lower_mark_eV": null, "upper_mark_eV": -0.3}, "S 3p": {"electrons_per_atom": 4.9, "centre_eV": -4.17, "lower_mark_eV": -5.8, "upper_mark_eV": -2.6}}, "states_at_the_fermi_level_per_eV_per_atom": 0.24, "mean_states_per_eV_per_atom_in_ranges_from_the_fermi_level": {"−1.5 to 0 eV": 0.17, "−0.3 to 0 eV": 0.27, "0 to 0.3 eV": 0.4, "0 to 1.5 eV": 0.58}, "shares_at_the_fermi_level_percent": {"Ti 3d": 81, "S 3p": 16, "the rest": 3}, "states_at_the_fermi_level_per_eV_per_atom_of_its_element": {"Ti 3d": 0.78, "S 3p": 0.078}}, "ground_state": {"method": "r²SCAN", "program": "our DFT code", "energy_above_hull_meV_per_atom": 7, "magnetic_order": "antiferromagnetic"}, "notes_on_the_results": {"notes": ["Part of Ti 3d lies far down, among the s bands, which pull its lower mark down to −7.9 eV, so that isn't given as a value.", "Within 1.5 eV of the Fermi level the density of states, per eV and atom and averaged over about 0.1 eV, is highest (1.13) at +0.85 eV. It stays above half of that from +0.28 to +0.97 eV. Unaveraged, it is under 0.002, as in a gap or a very light band, from about −1.52 to −0.97 eV.", "The remaining notes are on the crystal's structure and ground state.", "The crystal lies 7 meV per atom above another structure of this formula, a measured one (COD 1529788) in space group P-3m1."]}, "run_times": {"this_property": ["Our DFT code, r²SCAN single point with density of states (8 atoms, 12×12×12 k-mesh, 22×22×22 k-mesh for the density of states, spin-polarised): 64 s on 16 vCPUs (AMD EPYC)."]}}